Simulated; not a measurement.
{"formula": "LiCa2NpN4", "space_group": "I4/mmm", "property": "refractive index and optical absorption", "method": {"name": "r²SCAN by independent particles, moved to HSE06's gap, without excitons, local fields, phonons or spin–orbit coupling", "program": "dft", "known_error": "In our test on PbTe, whose gap spin–orbit coupling nearly closes, this method falsely made it a solar cell of 28% efficiency."}, "notes": ["The onsets share the error of HSE06's gap. In our three tests on gaps that end in an empty f level, HSE06 without spin–orbit coupling lay 0 to 1.1 eV above the measured optical gap.", "Coordinates of k are in the reciprocal axes of the conventional cell.", "The remaining notes are on the crystal's structure and ground state.", "The ground state's two gaps alone don't show whether spin–orbit coupling has inverted the bands.", "With spin–orbit coupling a gap in r²SCAN is usually too narrow, unless the bands are inverted, so it needn't be nearer the real one than the gap without."], "caution": "Some of these results are doubtful; see the notes after them.", "structure": {"cell": {"a": 4.583, "c": 10.288}, "sites": [["Li", "2a", 0, 0, 0], ["Ca", "4d", 0, 0.5, 0.25], ["Np", "2b", 0, 0, 0.5], ["N", "4c", 0, 0.5, 0], ["N", "4e", 0, 0, 0.3124]], "relaxed_in": "r²SCAN", "starting_structure": "a calculated one from the Alexandria database"}, "values": {"refractive_index_at_long_wavelengths": 2.91, "electronic_permittivity": 8.47, "refractive_index_at_589_nm": 3.11, "refractive_index_at_589_nm_by_polarisation": {"across c": 3.27, "along c": 2.81}, "birefringence_at_long_wavelengths": 0.451, "birefringence_at_589_nm": 0.467, "abbe_number": null, "onset_of_direct_absorption_at_1_per_μm_eV": 1.56, "onset_above_band_gap_eV": 0.36, "onset_of_direct_absorption_at_10_per_μm_eV": 1.62, "direct_absorption_at_589_nm_per_μm": 13, "efficiency_of_an_ideal_solar_cell_0.5_μm_thick_by_direct_absorption_percent": 22.7}, "ground_state": {"method": "r²SCAN", "program": "dft", "energy_above_hull_meV_per_atom": 63, "magnetic_order": "none"}, "notes_on_the_results": {"notes": ["Spin–orbit coupling takes much of HSE06's gap, so this spectrum, which lacks it, may be far from the real one.", "Every transition is moved up by 0.90 eV, which makes the least direct gap 1.21 eV, as in HSE06. That is also its band gap.", "The transition across r²SCAN's least direct gap, at the zone-boundary point k = (0.5, 0.5, 0), is forbidden or nearly so: its Kane energy 2|p|²/m is under 0.01 eV. The first transition at that point whose mean Kane energy is 1 eV or more lies 0.40 eV higher.", "Direct absorption that is under 1 per μm, but can still matter in a thick piece, begins at the least direct gap of 1.21 eV.", "Some polarisation reaches 1 per μm at 1.56 eV, and at 2.22 eV all of them do, a spread of 0.66 eV. By axis, it is first reached at 1.56 eV across c and 2.22 eV along c.", "Up to 8 eV, the mean ε₂, smoothed by 0.1 eV, has peaks of 5.6 at 1.8 eV, 8.4 at 2.8 eV, 13 at 5.0 eV and 5.7 at 7.1 eV.", "Light of 589 nm lies above the direct gap, so the index there is the real part of a complex one, which we haven't tested and which can change fast with the wavelength. The mean index rises by 0.1344 from 656 to 486 nm, for an Abbe number of 15.8, which doesn't count, since the crystal absorbs at or near those wavelengths.", "Sunlight (AM1.5G) offers 39.6 mA/cm² above the band gap of 1.21 eV, of which a film 500 nm thick on a mirror, with no reflection at its front, absorbs 27.3. With only the radiative loss of a perfect absorber with that gap, a film's efficiency would be 22.7%. That is as uncertain as the absorption near the edge.", "The shift exceeds the gap that it corrects, so the strength of the absorption near the edge is uncertain. With an empty 5f shell, the real absorption can begin far under HSE06's gap. UO₃'s begins about 1 eV under it (Wei et al., Chem. Sci. 16, 6744, 2025), and uranyl salts absorb from 2.5 eV (Skrodzki et al., Sci. Rep. 8, 11629, 2018), though our HSE06 gives UO₂F₂ a gap of 5.0 eV. If p, d or f levels of Np form a band edge, spin–orbit coupling mixes them, which can brighten a weak or forbidden transition, though not one that parity forbids, and can shrink the spread between polarisations. r²SCAN misplaces the f levels of Np, so the transitions from or to them are unreliable.", "Spin–orbit coupling, which is left out, narrows the least direct gap by 0.64 eV, and may move the onsets by as much. A solar cell's efficiency could be far from this one.", "The remaining notes are on the crystal's structure and ground state.", "In r²SCAN, a gap as narrow as this crystal's is often half the real one, or less."]}, "run_times": {"this_property": ["HSE06 single point with band energies (8 atoms, 147 k-points, bands at 4 k-points): 2.1 min on 16 vCPUs (Intel Xeon).", "r²SCAN single point with independent-particle optics, 2 runs (8 atoms, 288 k-points): 13 s (1 k-point for the optics, 32 empty bands) and 5.8 min (47 empty bands, k·p interpolation between the k-points) on 4 vCPUs (Intel Xeon).", "Together these used 58 vCPU-minutes."]}}